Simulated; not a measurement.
{"formula": "Mn2CoGaN", "space_group": "C2/m", "property": "plasma frequency and Fermi velocity", "method": {"name": "r²SCAN", "program": "The DFT code and BoltzTraP2 26.3.1", "known_error": "In our tests on 28 metals, its plasma frequencies missed the measured ones by 13% in the median and were mostly too high, most of all in the magnets Fe and FeSn, at 1.7 and 2.6 times the measured."}, "notes": ["BoltzTraP2 interpolated the bands from 1233 irreducible k-points. The sums over the Fermi surface are at 300 K, without spin–orbit coupling. The plasma frequency is Drude's, unscreened. All electrons are taken to have one mean free path λ, which isn't calculated. Correlations that make electrons heavier are left out.", "These are the figures of the magnetic order that is given, and can change much with that order.", "The remaining notes are on the crystal's structure and ground state.", "A non-collinear magnetic order, of which none was calculated, may be lower.", "r²SCAN can give a metal moments that are too large, or that the real one lacks, and can choose the wrong order."], "caution": "The crystal's structure or ground state is in some doubt; see the notes after the results.", "structure": {"cell": {"a": 5.546, "b": 5.507, "c": 3.864, "beta": 93.53}, "sites": [["Mn", "4e", 0.25, 0.25, 0], ["Co", "2c", 0, 0, 0.5], ["Ga", "2d", 0, 0.5, 0.5], ["N", "2a", 0, 0, 0]], "relaxed_in": "r²SCAN", "starting_structure": "a calculated one from the Alexandria database"}, "values": {"plasma_frequency_eV": 2.08, "rms_fermi_velocity_1e5_m_per_s": 2.52, "resistivity_times_mean_free_path_1e-16_ohm_m2": 30.6, "lowest_plasma_frequency_eV": 1.79, "highest_plasma_frequency_eV": 2.4, "resistivity_times_mean_free_path_along_best_axis_1e-16_ohm_m2": 23.5, "resistivity_times_mean_free_path_along_worst_axis_1e-16_ohm_m2": 37.9}, "ground_state": {"method": "r²SCAN", "program": "dft", "energy_above_hull_meV_per_atom": 131, "magnetic_order": "antiferromagnetic"}, "notes_on_the_results": {"notes": ["The plasma frequency is 2.40 eV at 22° from [101], 2.00 along b and 1.79 at 2° from [10−1], with a root mean square of 2.08. On their own k-mesh, these sums have 0.31 states per eV and atom at the Fermi level.", "The resistivity times λ is 23.5 × 10⁻¹⁶ Ω m² at 25° from [101], 34.3 along b and 37.9 at 5° from [10−1], with a harmonic mean of 30.6.", "The remaining notes are on the crystal's structure and ground state.", "The crystal's relaxation began in space group P4/mmm with 5 atoms in the primitive cell, and didn't keep that symmetry.", "Against the structure on which the magnetic orders were first compared, the lowest one's relaxation strains the crystal by up to 4.2%."]}, "run_times": {"this_property": ["r²SCAN single point with band energies, 6 runs (10 atoms, 10×10×10 k-mesh, spin-polarised): from 25 s (bands at 184 k-points) to 37 s (bands at 616 k-points) on 16 vCPUs (AMD EPYC), summing to 3.2 min.", "BoltzTraP2, band interpolation and Boltzmann transport, 3 runs (10 atoms, 10 bands): from 5 s (184 irreducible k-points) to 10 s (1,233 irreducible k-points) on 4 vCPUs (AMD EPYC), summing to 20 s.", "Together these used 53 vCPU-minutes."]}}